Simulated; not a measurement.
{"formula": "RbLiMnTe2", "space_group": "I-4m2", "property": "magnetocrystalline anisotropy and orbital moments", "method": {"name": "r²SCAN with spin–orbit coupling, in the projected form, by second variation", "program": "dft", "known_error": "On insulators with first-row d³ or high-spin d⁵ ions in our tests, it missed the measured anisotropy by up to 0.35 meV per magnetic atom. On eight of those in the DFT code, second variation missed by up to 0.13 meV, which was half of that crystal's measured value, and gave the wrong sign for one with a tiny anisotropy. r²SCAN has no unique form for spins that can tilt. On 60 random magnets with small cells, in the DFT code but with older PAW data and coarser k-meshes, the spin–orbit part in its multicollinear form, which we trust less, differed from the projected form's by a median of 21%, and had the other sign for 6. In the projected form, second variation came within 10% of self-consistent runs for 56 of the 58 of those that had both."}, "notes": ["In the calculated order, spins are opposed in all of the Mn–Mn pairs at 4.48 Å and in none at 6.34 Å. The real crystal's pattern can be another.", "The anisotropy is for 0 K, and includes the dipolar energy. We haven't tested the orbital moments against measurements.", "The remaining notes are on the crystal's structure and ground state.", "Without a U, the gap in r²SCAN+rVV10 of a compound with moments on an open d shell can be several times too narrow.", "r²SCAN+rVV10 can choose the wrong magnetic order, or give one to a crystal that really has none."], "structure": {"cell": {"a": 4.481, "c": 14.982}, "sites": [["Rb", "2a", 0, 0, 0], ["Li", "2c", 0, 0.5, 0.25], ["Mn", "2d", 0, 0.5, 0.75], ["Te", "4e", 0, 0, 0.3563]], "relaxed_in": "r²SCAN+rVV10", "starting_structure": "a calculated one, made by putting other elements into a structure from the Materials Project or the Crystallography Open Database and relaxing it with the learned potential PET-OMat"}, "values": {"anisotropy_constant_MJ_per_m3": 0.11, "anisotropy_energy_meV_per_magnetic_atom": 0.1, "easy_axis": "c", "hard_axis": "[110]", "direction_is_clear_of_the_known_error": false, "orbital_moments_μB": {"spins along c": {"Mn": 0.036}, "spins along [1 −1 0]": {"Mn": 0.03}}}, "ground_state": {"method": "r²SCAN+rVV10", "program": "dft", "energy_above_hull_meV_per_atom": 0, "magnetic_order": "antiferromagnetic"}, "notes_on_the_results": {"notes": ["Spin–orbit coupling is added to the collinear state by second variation. In r²SCAN the spin moments within atomic spheres are Mn ±4.31 μB. Without spin–orbit coupling, and on a rough k-mesh, the gap is about 2.1 eV.", "The easiest direction comes out as c. Spins along [1 −1 0] cost 0.100 meV per magnetic atom more, and along [110], the hardest, 0.109. The barrier between the first two is K = 0.107 MJ/m³, to within about 0.001 from the k-points and their smearing. In our tests on insulators semilocal functionals have missed by as much as this K, so which direction is easiest is in some doubt. The order has less symmetry than the crystal, and this is for the domain whose spins are reversed by the shortest step along [1 −1 1] and kept by that along [111].", "In meV per magnetic atom, the energy along [1 −1 0] less that along c is made of +0.077 from spin–orbit coupling in second variation and +0.023 from the dipolar fields between the atoms (without a sample's shape). Half the change in each element's spin–orbit energy is Rb −0.002, Li +0.000, Mn +0.100, Te −0.010. That splits what two elements cause together equally between them, and would add up to the first part if second order were exact.", "Orbital moments are means over a site's atoms, projected on orthogonalised (Löwdin) atomic orbitals, in second variation, and positive where parallel to the atom's spin.", "The dipolar part is summed over the spin density of the run without spin–orbit coupling. It leaves out each atom's field on itself, taking an atom to be all the points that lie nearest to it. With touching spheres as the atoms, it would be +0.024 meV per magnetic atom, in place of +0.023.", "In its projected form, r²SCAN sees the spin density only along the direction that is being tested, so a tilt of the spins away from that direction has no exchange field.", "The finest k-mesh has 288 points, with a smearing of 0.05 eV. The directions are compared by their free energies at that smearing. The PAW data and the cutoff, of 528 eV, are the defaults of the DFT code."]}, "run_times": {"this_property": ["r²SCAN single point (10 atoms, 36 k-points, spin-polarised): 14 s on 4 vCPUs (Intel Xeon).", "NumPy and SciPy, dipolar sum over the spin density: 6 s on 4 vCPUs (Intel Xeon).", "r²SCAN single point with force-theorem magnetic anisotropy, continued from the converged state, 2 runs (10 atoms, 36 k-points, spin-polarised): 48 s and 2.0 min (288-point k-mesh for the non-self-consistent bands) on 4 vCPUs (Intel Xeon).", "Together these used 12 vCPU-minutes."]}}